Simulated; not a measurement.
{"formula": "BaAl4O7", "space_group": "Pmn2_1", "property": "point defect", "of": {"defect": "interstitial O"}, "method": {"name": "HSE06 supercell at one k-point, with the atoms held where r²SCAN left them after a search in PBEsol, and corrected for its size", "program": "VASP 6.6.1, with our DFT code for the band gap and the permittivities, and pydefect 0.10.1 for the correction"}, "notes": ["Charges from +2 to −2 were calculated, in a supercell of 96 atoms whose images lie 10.3 Å apart. There, at one mean-value k-point, away from Γ, VASP relaxed 17 defect structures with PBEsol, and then, with r²SCAN, the best at each charge that the defect held. A relaxation stops, often at its first step in the second functional, once it is predicted to gain under 4 meV more in the first or 8 meV in the second, and that gain is counted. One that runs out of steps may have up to 50 meV left. The size correction (after Kumagai and Oba) uses a static permittivity of 9.0 to 12.8 by axis.", "Each charge's spin was chosen at a k-point that splits degenerate levels, and in PBEsol unless another came close there, so a higher one may be the true one. Only its likeliest places were calculated, so a lower one may have been missed. Only the nearest neighbours are listed, so longer bonds may be left out.", "The remaining notes are on the crystal's structure and ground state.", "The gap in r²SCAN is typically 20 to 30% too narrow, by our tests."], "caution": "Some of these results are doubtful; see the notes after them.", "structure": {"cell": {"a": 12.823, "b": 5.151, "c": 4.902}, "sites": [["Ba", "2a", 0, 0.1774, 0], ["Al", "4b", 0.1188, 0.6794, 0.4802], ["Al", "4b", 0.2495, 0.1781, 0.4708], ["O", "2a", 0, 0.7966, 0.3668], ["O", "4b", 0.1324, 0.735, 0.8288], ["O", "4b", 0.1365, 0.3515, 0.4076], ["O", "4b", 0.2232, 0.8641, 0.3259]], "relaxed_in": "r²SCAN", "starting_structure": "a calculated one from the Alexandria database"}, "values": {"host_band_gap_eV": 6.06, "stable_charges": null, "transition_levels": [{"charges": "+2/+1", "above_valence_band_eV": null, "below_conduction_band_eV": null}, {"charges": "+1/0", "above_valence_band_eV": 0.8, "below_conduction_band_eV": 5.26}, {"charges": "0/-2", "above_valence_band_eV": 2.63, "below_conduction_band_eV": 3.43}]}, "ground_state": {"method": "r²SCAN", "program": "our DFT code", "energy_above_hull_meV_per_atom": 38, "magnetic_order": "none"}, "notes_on_the_results": {"notes": ["VASP then ran HSE06 on five of the defect's structures and on the perfect cell, with the atoms held. Those are the states that were stable in r²SCAN or might become so, and the hybrid hasn't tested any other charge. The valence-band top is the perfect cell's highest level, moved by r²SCAN's step from its k-point to the true top, and the gap of 6.1 eV is HSE06's by our DFT code.", "The study in r²SCAN has these doubts. At a charge of +2, but for the move of the valence-band top to HSE06's, holes are bound hardly more deeply than in the perfect crystal, if at all, and may lie on the host. So that charge isn't counted. Whether a charge more positive than +1 is stable isn't known, since that turns on an energy that this method can't give. The hybrid ran only on its structures, so a level beside a charge of +2 isn't settled here either.", "As the Fermi level rises through the gap, the defect's charge seems to go from +2 to +1, then 0, then −2. (+2/+1) isn't settled, and came out 0.01 eV above the valence-band top and 6.05 eV below the conduction-band bottom. (+1/0) lies 0.80 eV above the valence-band top and 5.26 eV below the conduction-band bottom. (0/−2) lies 2.63 eV above the valence-band top and 3.43 eV below the conduction-band bottom. It takes more than one electron at once, but there the charge −1 lies 0.04 eV higher, so near that a negative U isn't shown.", "Counting from the valence-band top, the study from r²SCAN's energies, in the same gap, has (+2/+1) at 0.36 eV; (+1/0) at 0.97 eV; (0/−1) at 2.52 eV; (−1/−2) at 2.71 eV. Not all of that study's levels are settled.", "At a charge of −2, it has 4 Al at 1.88 to 2.58 Å and 1 Ba at 2.76 Å, and one O atom has moved 0.9 Å away from it. At a charge of 0, it has 1 O at 1.54 Å. At a charge of +1, with one unpaired electron and 64% of the atoms' spin on one O, it has 1 O at 1.49 Å. At a charge of +2, it has 1 O at 1.50 Å.", "At a charge of +1, HSE06 leaves a force of 1.5 eV/Å, net of any in the perfect cell, on an atom, so that state might gain up to some tenths of an eV by relaxing.", "That near the valence-band top, and at so high a charge, (+2/+1) may not lie in the gap at all, given the error of the correction for the cell's size.", "In the study in r²SCAN, the last hole at a charge of +1 is bound hardly more deeply, if at all, than one that traps itself in the perfect crystal, which gains 1.15 eV with its self-interaction avoided. So it may belong or pass to the host, and that charge may not be stable. HSE06 often makes so wide a gap too narrow, by a few tenths of an eV or, in the widest, by over 2 eV, so levels may lie further from one edge or both than is given, and one just inside the true gap may be missed.", "The remaining notes are on the crystal's structure and ground state.", "Another structure of this formula, one built by analogy with a form of SrAl₄O₇, in space group C2/c, lies 21 meV per atom below the crystal."], "on_the_method": {"known_error": "This sort of defect wasn't checked systematically, but donors' levels deeper than 0.1 eV were 0.3 eV from measured ones on average, and anion vacancies' 0.5 eV."}}, "run_times": {"this_property": ["Our DFT code, r²SCAN single point (24 atoms, 32 k-points): 23 s on 4 vCPUs (AMD EPYC).", "Our DFT code, HSE06 single point (24 atoms, 18 k-points): 61 s on 16 vCPUs (AMD EPYC).", "Our DFT code, r²SCAN single point with band energies (24 atoms, 64 k-points, bands at 4 k-points): 34 s on 4 vCPUs (AMD EPYC).", "Our DFT code, r²SCAN DFPT Γ-point phonons, permittivity and Born charges with their ground state (24 atoms, 32 k-points, further k-points of its own for the field's response): 64 s on 16 vCPUs (AMD EPYC).", "pydefect, finite-size charge corrections, 20 runs: 2 to 4 s each on 4 vCPUs, summing to 55 s.", "Its runs, timed or not, include those on the perfect crystal, and the semilocal search for the defect's structures."]}}